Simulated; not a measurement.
{"step": "CH2CNCH2* → CH2N* + CH2C*", "face": "θ-CuAl₂(001)", "about": "Part of a network of reactions for the thermal atomic layer deposition of CuAl2 on itself. The slab was cut from the crystal at rev-vdW-DF2's lattice (a = 6.044, c = 4.870 Å), and is 7.1 Å thick, with its lowest 55% of atoms held and Al outermost. In rev-vdW-DF2 it had the lowest surface energy of 29 endings of 9 low-index faces that aren't polar, each in its smallest cell, at chemical potentials midway between those of the film's equilibria with its two neighbouring solids. In rev-vdW-DF2's tests of this slab with Cl, CO and an adatom, a finer k-mesh than the energies' moved an energy of adsorption by up to 0.07 eV (5.8%), a wider cell (where the site was the same) by 0.02 eV (1.8%), and more held layers by 0.10 eV (8.0%), where the percentages are of those energies' mean size. The film is taken to be this form of the crystal, though it may grow in another, or be amorphous.", "method": "Plane-wave PAW DFT in our DFT code. rev-vdW-DF2 made the structures and vibrations, from starts that learned potentials proposed, and r²SCAN+rVV10, optB88-vdW and RPBE are single points on those structures. optB88-vdW is close kin to rev-vdW-DF2, so their agreement shows little, and RPBE has no dispersion, so it binds large fragments too weakly. A star marks what is adsorbed. Each fragment is alone in its cell on a clean face, where a film that grows is crowded and rough. Energies are electronic, with no zero-point energy unless they say so. The slab is Al64Cu24, with its lowest 48 atoms held, in a cell of 1.46 nm² by 25 Å, with a dipole correction. Its k-mesh is 3×3 for structures and 3×3 for energies, which are extrapolated from a Gaussian smearing of 0.2 eV. Each energy had a search for lower electronic states. rev-vdW-DF2's also tested for a magnet, and the other methods have spin only where it found one. Wavenumbers are with the slab held still, so by the reduced mass the stretch of a bond to one of its atoms is too low, by up to about half where that atom is much the lighter. Reactants and products are each at their lowest found, and apart, from runs that aren't among those timed here. Atoms count as bonded within 1.22 times the sum of their covalent radii plus 0.1 Å, and hollows of different stacking aren't told apart.", "search": "The learned potential PET-MAD began 18 scans and 40 guesses with the bonds half made, and refined the lowest, which it also tried at 24 other places. Another learned potential climbed from 32 copies of the lowest tops. DFT tried 2 of the lowest paths, and a lower one may exist. Moves between sites and conformers are taken to be faster than the step. One calculator jumped between all these structures, which is the likely cause of any warning on its trajectory's energy.", "known_errors": ["Against 15 barriers of small molecules on Ru, Rh, Ir and NiAl, derived from measurements (three are those of functionals that match molecular beams, one of them RPBE), the mean absolute error was 0.41 eV (46% of the mean size) in rev-vdW-DF2, 0.50 (55%) in r²SCAN+rVV10, 0.35 (39%) in optB88-vdW and 0.16 (18%) in RPBE. On average rev-vdW-DF2 put the 7 from the gas 0.56 eV (77%) too low, the 5 splittings on the surface 0.29 eV (31%) too low and the 3 recombinations 0.28 eV (22%) too high. In rev-vdW-DF2, 29 differences between them of over 0.2 eV (0.87 on average) were 58% off, and 86% had the right sign. So rev-vdW-DF2 missed our pass mark (0.2 eV and 25%, with differences under 50% off and 85% right in sign). RPBE met it. Trends between faces are barely tested. No measured case had a halogen, a precursor or a large ligand, or was on Mo or a silicide.", "A random 162 steps were searched again on PET-MAD alone, about three times as hard and from another seed. In rev-vdW-DF2 its top was over 0.1 eV lower (about 14% of a typical barrier) in 24, and that much higher in 11. Only 10 of the lower ones were converged saddles that lead to the products, and those were at most 0.5 eV lower.", "As a test of the program alone, VASP made r²SCAN+rVV10 single points on the same structures for 1099 steps of smaller fragments without spin. Its barriers differed from our DFT code's by a mean 0.004 eV (0.6% of their mean size), and by at most 0.03."], "outcome": "The top is a saddle that was converged on DFT's forces, with a negative curvature along its mode. DFT relaxations from its two sides gave the structures before and after it. Those could stop at 0.05 eV/Å, so either may be a shelf and no true minimum.", "top_above_the_reactants_eV": {"rev-vdW-DF2": 1.31, "r²SCAN+rVV10": 1.43, "optB88-vdW": 1.29, "RPBE": 1.15, "range": "0.28 eV, 22% of their mean size (0.14 eV without RPBE)"}, "reaction_energy_eV": {"rev-vdW-DF2": 0.06, "r²SCAN+rVV10": -0.02, "optB88-vdW": 0.04, "RPBE": 0.0, "range": "0.08 eV, of values near zero (0.08 eV without RPBE)", "signs": "too near zero to tell"}, "rates": {"about": "By transition-state theory, at kT/h over the highest in free energy of the top and the two sides, with no tunnelling, diffusion or count of equivalent paths. Where two fragments meet, a constant is per site, and is to be multiplied by both coverages. The adsorbate's atoms vibrate harmonically on a rigid slab, with imaginary modes and those under 50 cm⁻¹ raised to that, which understates the entropy of what is loosely bound.", "°C": [200, 300, 400], "forward": {"rev-vdW-DF2_zero_point_change_to_the_top_eV": -0.12, "rev-vdW-DF2_prefactor_over_the_top_at_300_°C_per_s": "1.6e+14", "log10_rate_constant_per_s": {"rev-vdW-DF2": [1.5, 3.8, 5.5], "r²SCAN+rVV10": [0.1, 2.7, 4.5], "optB88-vdW": [1.7, 4.0, 5.6], "RPBE": [3.2, 5.2, 6.7], "range": [3.1, 2.5, 2.2], "range_without_RPBE": [1.6, 1.3, 1.1]}}, "backward": {"rev-vdW-DF2_zero_point_change_to_the_top_eV": -0.03, "rev-vdW-DF2_prefactor_over_the_top_at_300_°C_per_s": "5.1e+13", "log10_rate_constant_per_s": {"rev-vdW-DF2": [0.7, 3.0, 4.7], "r²SCAN+rVV10": [-1.5, 1.2, 3.1], "optB88-vdW": [0.6, 2.9, 4.6], "RPBE": [1.7, 3.9, 5.4], "range": [3.2, 2.7, 2.3], "range_without_RPBE": [2.2, 1.8, 1.6]}}}, "in_rev-vdW-DF2": {"apart": {"CH2CNCH2*": "C to 1 Al (×2); C to 2 Al; N to 1 Al", "CH2N*": "C to 1 Al; N to 2 Al", "CH2C*": "C to 3 Al; C to 1 Al"}, "along_the_path": {"before": {"eV_against_the_top_on_the_structures_mesh": -0.91, "parting_C4–N5_Å": 1.43, "bonded": "C to 1 Al; C to 2 Al; N to 1 Al"}, "top": {"eV_against_the_top_on_the_structures_mesh": 0.0, "parting_C4–N5_Å": 2.28, "bonded": "C to 1 Al; C to 3 Al; N to 1 Al"}, "after": {"eV_against_the_top_on_the_structures_mesh": -0.02, "parting_C4–N5_Å": 2.59, "bonded": "C to 1 Al; C to 3 Al; N to 1 Al"}}, "at_the_top": {"bonds_to_the_slab_Å": {"C1–Al(s)": [2.2], "C4–Al(s)": [1.98, 1.98, 2.45], "N5–Al(s)": [1.89]}, "own_bonds_Å": {"C1–H2": 1.1, "C1–H3": 1.1, "C1–C4": 1.41, "N5–C6": 1.26, "C6–H7": 1.11, "C6–H8": 1.11}, "bader_charge_e": -2.38, "bader_charges_e": {"C1": -0.44, "H2": 0.01, "H3": 0.01, "C4": -1.29, "N5": -1.45, "C6": 0.71, "H7": 0.03, "H8": 0.03}, "work_function_eV": {"clean": 4.06, "with_it": 3.8}, "largest_move_of_a_slab_atom_Å": 0.43, "wavenumbers_cm-1": "112i 69 130 190 218 229 287 369 437 482 508 703 836 1016 1040 1130 1241 1429 1438 1648 2853 2912 2924 2986", "structure_Å": "C1 0.00 0.00 2.16; H2 0.85 -0.45 2.70; H3 -0.45 0.85 2.69; C4 -0.74 -0.75 1.22; N5 -2.28 -2.29 1.88; C6 -2.36 -2.37 3.14; H7 -3.06 -3.06 3.65; H8 -1.72 -1.74 3.79; Al(s) 0.87 0.87 0.33; Al(s) 0.05 -2.14 0.05; Al(s) -2.13 0.03 0.04; Al(s) -3.02 -3.03 0.31"}}, "doubts": ["Some of these results are doubtful; see the notes after them."], "notes_on_the_results": {"doubts": ["CH2CNCH2* moves an atom of the slab by 0.96 Å, so it doesn't simply lie on the face as that was cut."]}, "run_times": ["a search for a fragment's poses with the learned potential PET-MAD (96 atoms): 576 s on 16 vCPUs (AMD EPYC).", "a search for a step's saddles with the learned potential PET-MAD (96 atoms): 560 s on 16 vCPUs (AMD EPYC).", "rev-vdW-DF2 search for a saddle and its ends in our DFT code, with the learned potential PET-MAD choosing the steps (96 atoms): 875 s on 16 vCPUs (AMD EPYC).", "rev-vdW-DF2 relaxation of a slab in our DFT code (88 atoms): 45 s on 16 vCPUs (AMD EPYC).", "rev-vdW-DF2 single point on a slab in our DFT code, with a search for lower electronic states, 3 runs (88 to 96 atoms): 29 to 342 s each on 16 vCPUs (AMD EPYC).", "r²SCAN+rVV10 single point on a slab in our DFT code, with a search for lower electronic states, 2 runs (88 to 96 atoms): 112 to 190 s each on 16 vCPUs (AMD EPYC).", "optB88-vdW single point on a slab in our DFT code, with a search for lower electronic states, 2 runs (88 to 96 atoms): 32 to 71 s each on 16 vCPUs (AMD EPYC).", "RPBE single point on a slab in our DFT code, with a search for lower electronic states, 2 runs (88 to 96 atoms): 34 to 52 s each on 16 vCPUs (AMD EPYC).", "searches for saddles and their ends with a learned potential, and not DFT (96 atoms): 19 s on one shared H100.", "rev-vdW-DF2 force constants of an adsorbate by finite differences in our DFT code, 2 runs (96 atoms): 573 to 816 s each on 16 vCPUs (AMD EPYC)."]}